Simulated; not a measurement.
{"formula": "In2Se3", "space_group": "Cc", "property": "doping limits", "method": {"name": "r²SCAN+rVV10 supercells of the charged native defects, at one k-point, corrected for their size, and set against HSE06's band edges", "program": "VASP 6.6.1, with our DFT code for the band edges and the permittivity, and pydefect 0.10.1 for the correction", "known_error": "Where two crystals' limits differed by 0.75 eV or more, the one with the lower value had reached the higher measured carrier density in 26 of 26 p-type pairs, mostly against three oxides, and 36 of 47 n-type ones, and in wide gaps the limits can be too hopeful by 0.7 eV or more."}, "notes": ["The limits are from vacancies of In and Se; interstitial In and Se; the antisites Se on In and In on Se. Net charges are in brackets, with any spin. With its electrons paired, each is taken at its usual charges, or, if it has none, at growing charges of both signs, up to one that is too great for it, and beyond 4 only as far as its ions' full charges lead. Unpaired electrons are tried where one of those states has a level for them. A listed state needn't be the defect's stable one anywhere in the gap, and at a high charge may include carriers that the host traps beside it. The supercell has 50 atoms, and its images lie 11.6 Å apart. There, at one mean-value k-point, away from Γ, VASP relaxed 69 defect structures with PBEsol, and then, with r²SCAN+rVV10, each defect's best at each charge that it held. A relaxation stops, often at its first step in the second functional, once it is predicted to gain under 4 meV more in the first or 8 meV in the second, and that gain is counted. One that runs out of steps may have up to 50 meV left. The size correction (after Kumagai and Oba) uses a static permittivity of 9.7 to 13.5 by axis.", "A limit is the Fermi level at which the first of these native defects costs nothing, and says nothing of whether a dopant dissolves or is shallow."], "caution": "The crystal's structure or ground state is in some doubt; see the notes after the results.", "values": {"host_band_gap_eV": 1.48, "p_type_limit_above_valence_band_eV": 0.12, "n_type_limit_below_conduction_band_eV": -0.58, "growth_for_these_limits": "the best for each doping"}, "structure": {"cell": {"a": 7.093, "b": 12.275, "c": 7.077, "beta": 109.23}, "sites": [["In", "4a", 0, 0.0847, 0], ["In", "4a", 0.0281, 0.2558, 0.5036], ["Se", "4a", 0.1249, 0.4243, 0.3517], ["Se", "4a", 0.138, 0.2669, 0.8956], ["Se", "4a", 0.1781, 0.0801, 0.3912]], "relaxed_in": "r²SCAN+rVV10", "starting_structure": "a calculated one from the Alexandria database"}, "ground_state": {"method": "r²SCAN+rVV10", "program": "our DFT code", "energy_above_hull_meV_per_atom": 9, "magnetic_order": "none"}, "repeats": [{"of": "the study of doping limits", "report": ["With r²SCAN+rVV10, our DFT code recomputed the defects that set a limit in VASP, or come within 0.15 eV of that, on VASP's structures, with its own PAW files and elemental energies. The conditions of growth, the permittivity and HSE06's shift of the band edges weren't recomputed. Our DFT code's orbitals weren't examined, so VASP's runs decide which states count, and which of them move with a band edge. VASP's values are in brackets. Counted from its band edge into the gap, the p-type limit is 0.12 eV (0.12) and the n-type limit is −0.60 eV (−0.58)."], "run_times": {"this_calculation": ["Our DFT code, r²SCAN+rVV10 single point, 4 runs (1 k-point): from 42 s (50 atoms) to 54 s (49 atoms, charged cell) on 4 vCPUs (Intel Xeon), summing to 3.3 min.", "pydefect, finite-size charge corrections, 3 runs: 2 s each on 4 vCPUs (Intel Xeon), summing to 6 s.", "Our DFT code, r²SCAN+rVV10 single point with band energies (10 atoms, 4×4×4 k-mesh, bands at 4 k-points): 29 s on 4 vCPUs (Intel Xeon).", "Together these used 16 vCPU-minutes."]}}], "notes_on_the_results": {"notes": ["Aligned by the mean electrostatic potential, HSE06's valence-band top lies 0.29 eV below r²SCAN+rVV10's, and its conduction-band bottom 0.19 eV above r²SCAN+rVV10's, whose gap is 1.00 eV with the supercell's settings. The chemical potentials are bounded by the crystal's competing phases, calculated in our DFT code with r²SCAN+rVV10 at 0 K. Any lower form of its own formula is ignored.", "p-type limit: 0.12 eV, counted from the valence-band top into the gap. With the Fermi level there, interstitial In (3+) costs nothing. By HSE06's edges that is too near the edge to tell whether p-type doping is hindered. This is in the growth that favours p-type doping most, with chemical potentials, counted from the elements at 0 K, of −1.66 eV for In and 0.00 eV for Se, in equilibrium with elemental Se.", "In that growth, with the Fermi level at the valence-band top, the formation energies, in the order in which the donors would pin it, are −0.35 eV for interstitial In (3+), 0.78 eV for Se on In (3+), 0.93 eV for Se on In (2+, spin 1/2), 0.99 eV for interstitial In (2+, spin 1/2), 1.70 eV for In on Se (3+), 1.34 eV for the Se vacancy (2+), 3.70 eV for In on Se (5+), 1.86 eV for In on Se (2+, spin 1/2), 0.94 eV for Se on In (+), 1.73 eV for interstitial In (+), 2.13 eV for In on Se (+) and 2.14 eV for the Se vacancy (+, spin 1/2). Where a defect costs more at a greater charge, by these energies it never takes that charge with the Fermi level in the gap. For a lower form of In on Se (5+) and In on Se (4+) there is only a rough estimate from PBEsol, by which each would pin the Fermi level later. Interstitial In (3+) has 4 Se at 2.59 to 2.63 Å.", "n-type limit: −0.58 eV, counted from the conduction-band bottom into the gap, and so inside the band. Only with the Fermi level there would the Se vacancy (2−) and the In vacancy (3−) cost nothing. This is in the growth that favours n-type doping most, with chemical potentials, counted from the elements at 0 K, of −0.69 eV for In and −0.65 eV for Se.", "In that growth, with the Fermi level at the conduction-band bottom, the formation energies, in the order in which the acceptors would pin it, are 1.16 eV for the Se vacancy (2−), 1.74 eV for the In vacancy (3−), 0.86 eV for the Se vacancy (−, spin 1/2), 1.82 eV for the In vacancy (2−, spin 1/2), 2.86 eV for In on Se (3−), 2.60 eV for In on Se (2−, spin 1/2), 2.78 eV for interstitial Se (2−), 1.68 eV for In on Se (−) and 2.94 eV for interstitial Se (−, spin 1/2). Where a defect costs more at a greater charge, by these energies it never takes that charge with the Fermi level in the gap. For a lower form of interstitial Se (2−) there is only a rough estimate from PBEsol, by which it would pin the Fermi level later. Around the Se vacancy (2−), its 2 nearest In (at first 2.52 Å away) move about 0.6 Å inwards.", "Se on In (4+) is left out, since it doesn't hold that charge here, and takes electrons from the valence band or from distant atoms. Whether a defect holds a charge was tested only in PBEsol or r²SCAN, so a state that is left out might be held with the Fermi level between r²SCAN's band edge and HSE06's. The p-type limit lies beyond r²SCAN's own band edge, so such a state could pin the Fermi level sooner. A hole or an electron in a wide orbital that is made of a band's own states is taken to move with that band's edge from r²SCAN to HSE06. The formation energies above include that change, which is 0.19 eV for interstitial In (2+, spin 1/2).", "The remaining notes are on the crystal's structure and ground state.", "The crystal lies 9 meV per atom above another structure of this formula, one built by analogy with a form of In₂S₃, in space group I4_1/amd.", "At its size, the gap in r²SCAN+rVV10 is typically 20 to 40% too narrow, by our tests, and can be under half the real one."]}, "run_times": {"this_property": ["Our DFT code, r²SCAN single point, 2 runs (10 atoms): 14 s (36 k-points) and 36 s (135 k-points) on 4 vCPUs (AMD EPYC).", "Our DFT code, r²SCAN single point with band energies, 2 runs (10 atoms, 36 k-points): 15 s (bands at 5 k-points) and 38 s (bands at 64 k-points) on 4 vCPUs (AMD EPYC).", "Our DFT code, HSE06 single point (10 atoms, 4×4×4 k-mesh): 2.8 min on 16 vCPUs (AMD EPYC).", "Our DFT code, r²SCAN single point with band energies (10 atoms, 4×4×4 k-mesh, bands at 4 k-points): 24 s on 4 vCPUs (AMD EPYC).", "Our DFT code, r²SCAN DFPT Γ-point phonons, permittivity and Born charges with their ground state (10 atoms, 100 k-points, further k-points of its own for the field's response): 2.2 min on 16 vCPUs (AMD EPYC).", "pydefect, finite-size charge corrections, 90 runs: 1 to 4 s each on 4 vCPUs, summing to 3.6 min.", "Its runs, timed or not, include those on the perfect crystal, and any on an element, but not those behind its hull of competing phases."]}}